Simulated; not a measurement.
{"formula": "Rb4B9Se9", "space_group": "P-1", "property": "spin–orbit splittings at the band edges", "method": {"name": "r²SCAN with spin–orbit coupling", "program": "dft", "known_error": "In our tests on 11 semiconductors with no atom heavier than tellurium, r²SCAN's split-off energies were typically 5% under the measured ones (in Carrier and Wei, arXiv:cond-mat/0403409), while its gaps are usually too narrow, and its spin splittings have had only one test against measurement (Sakano et al., arXiv:1205.3005)."}, "notes": ["The bands, and so the gap, were made self-consistent with spin–orbit coupling, with no atom moved.", "The crystal has an inversion, which with time reversal keeps every level twofold, so no band's spins are split.", "Coordinates of k are in the reciprocal axes of the conventional cell.", "The remaining notes are on the crystal's structure and ground state.", "The gap in r²SCAN is typically 20 to 30% too narrow, by our tests."], "structure": {"cell": {"a": 10.497, "b": 10.639, "c": 11.035, "alpha": 91.17, "beta": 104.54, "gamma": 109.55}, "sites": [["Rb", "2i", 0.1129, 0.3743, 0.1325], ["Rb", "2i", 0.1387, 0.0033, 0.3661], ["Rb", "2i", 0.2521, 0.63, 0.4751], ["Rb", "2i", 0.3277, 0.3845, 0.7474], ["B", "2i", 0.1357, 0.8206, 0.6853], ["B", "2i", 0.165, 0.76, 0.143], ["B", "2i", 0.3373, 0.9673, 0.0167], ["B", "2i", 0.3737, 0.8617, 0.9147], ["B", "2i", 0.3793, 0.0242, 0.8765], ["B", "2i", 0.4231, 0.2574, 0.254], ["B", "2i", 0.4398, 0.8687, 0.0806], ["B", "2i", 0.4519, 0.1347, 0.0202], ["B", "2i", 0.4891, 0.0377, 0.1444], ["Se", "2i", 0.0147, 0.6504, 0.2035], ["Se", "2i", 0.0231, 0.2594, 0.4559], ["Se", "2i", 0.1486, 0.9123, 0.0494], ["Se", "2i", 0.2174, 0.7104, 0.7997], ["Se", "2i", 0.2253, 0.0195, 0.7238], ["Se", "2i", 0.3426, 0.7218, 0.1716], ["Se", "2i", 0.4024, 0.376, 0.3722], ["Se", "2i", 0.4035, 0.29, 0.0742], ["Se", "2i", 0.472, 0.1001, 0.3092]], "relaxed_in": "r²SCAN", "starting_structure": "a measured one from the Crystallography Open Database"}, "values": {"r²SCAN_gap_without_the_coupling_eV": 2.67, "r²SCAN_gap_with_the_coupling_eV": 2.67, "valence_top_at": "zone-boundary point k = (0, 0.5, 0)", "conduction_bottom_at": "Γ", "valence_spin_splitting_meV": 0, "valence_spin_splitting_coefficient_α_eV_Å": 0, "conduction_spin_splitting_meV": 0, "conduction_spin_splitting_coefficient_α_eV_Å": 0}, "ground_state": {"method": "r²SCAN", "program": "dft", "energy_above_hull_meV_per_atom": 0, "magnetic_order": "none"}, "notes_on_the_results": {"notes": ["Without the coupling, neither edge is a threefold level that lies clear of the other bands, so no split-off energy is given."]}, "run_times": {"this_property": ["r²SCAN+SOC single point with band energies (44 atoms, 12 k-points, with a search for the band edges over many further k-points): 77 s on 16 vCPUs (AMD EPYC)."]}}